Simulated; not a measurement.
{"formula": "SrCd2As2", "space_group": "P-3m1", "property": "electronic permittivity and Born charges", "method": {"name": "HSE06 perturbation theory, with the ions held, on the structure from r²SCAN+rVV10", "program": "dft", "known_error": "In our tests of HSE06 on 19 crystals without moments, the electronic permittivity was typically 2% from the measured one, and at worst 35% too low."}, "notes": ["The indices and the reflectance, at normal incidence, hold well below the gap and above the vibrations, and the polarisability is by Clausius and Mossotti's relation. A single permittivity is a mean over directions, and the single index and the reflectance follow from the mean electronic permittivity. The principal indices are listed lowest first, and the birefringence is their spread.", "Tensors have x along a and y in the plane of a and b, and a Born tensor is that of the atom at its site's listed position, with a row for each direction of the field.", "The structure's stability wasn't tested in HSE06."], "caution": "Some of these results are doubtful; see the notes after them.", "structure": {"cell": {"a": 4.454, "c": 7.401}, "sites": [["Sr", "1a", 0, 0, 0], ["Cd", "2d", "1/3", "2/3", 0.3682], ["As", "2d", "1/3", "2/3", 0.7499]], "relaxed_in": "r²SCAN+rVV10", "starting_structure": "a calculated one from the Materials Project"}, "values": {"electronic_permittivity": 10.6, "refractive_index": 3.26, "principal_refractive_indices": [3.157, 3.315, 3.315], "birefringence": 0.158, "reflectance_below_the_gap": 0.282, "electronic_polarisability_Å3_per_formula_unit": 23.2, "electronic_permittivity_tensor": [[11.0, 0, 0], [0, 11.0, 0], [0, 0, 9.97]], "born_charges_e": [{"site": "Sr", "mean": 2.64, "tensor": [[2.32, 0, 0], [0, 2.32, 0], [0, 0, 3.3]]}, {"site": "Cd", "mean": 2.03, "tensor": [[2.19, 0, 0], [0, 2.19, 0], [0, 0, 1.7]]}, {"site": "As", "mean": -3.35, "tensor": [[-3.35, 0, 0], [0, -3.35, 0], [0, 0, -3.34]]}]}, "ground_state": {"method": "r²SCAN+rVV10", "program": "dft", "energy_above_hull_meV_per_atom": 0, "magnetic_order": "none"}, "notes_on_the_results": {"notes": ["Where the gap without exact exchange is narrow or closed, as it is here, HSE06's electronic permittivity can be far off.", "The remaining notes are on the crystal's structure and ground state.", "At its size, the gap in r²SCAN+rVV10 is typically 20 to 40% too narrow, by our tests, and can be under half the real one."]}, "run_times": {"this_property": ["HSE06 single point (5 atoms, 75 k-points): 11 s on 16 vCPUs (AMD EPYC).", "HSE06 DFPT permittivity and Born charges with their ground state (5 atoms, 75 k-points, 1,568-point non-uniform k-mesh for the field's response in a reduced basis, 18-point k-mesh for the exact exchange in that response): 12 min on 16 vCPUs (AMD EPYC).", "Together these used 3.3 vCPU-hours."]}}